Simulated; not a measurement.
{"formula": "Cr2MnFe", "space_group": "Pmmm", "property": "magnetocrystalline anisotropy and orbital moments", "method": {"name": "r²SCAN with spin–orbit coupling, in the projected form, by second variation, summed by tetrahedra", "program": "dft", "known_error": "On 20 ferromagnetic metals in our tests, given their measured structures and orders, it had the measured easy direction for 16 and the anisotropy constant within a factor of two for 10, but another order can reverse its sign. r²SCAN has no unique form for spins that can tilt. On 60 random magnets with small cells, in the DFT code but with smearing, older PAW data and coarser k-meshes, the spin–orbit part in its multicollinear form, which we trust less, differed from the projected form's by a median of 21%, and had the other sign for 6. In the projected form, second variation came within 10% of self-consistent runs for 56 of the 58 of those that had both."}, "notes": ["The anisotropy field is 2K/M, the magnetic hardness is √(K/μ₀M²), and the bound on the energy product is for a coercivity as large as that field.", "The anisotropy is for 0 K, and includes the dipolar energy. We haven't tested the orbital moments against measurements.", "The remaining notes are on the crystal's structure and ground state.", "r²SCAN puts the magnetic metals Cr, Fe and Co too low in energy beside many of their compounds, so one that has been made can seem unstable, most of all where that element is among its competing phases.", "r²SCAN can give a metal moments that are too large, or that the real one lacks, and can choose the wrong order.", "r²SCAN's large moments on Cr made several metals' volumes over 5% too large in our tests."], "values": {"anisotropy_constant_MJ_per_m3": 0.22, "anisotropy_energy_meV_per_magnetic_atom": 0.023, "easy_axis": "c", "hard_axis": "b", "direction_is_clear_of_the_k_point_error": true, "anisotropy_field_T": 0.8, "magnetic_hardness_parameter": 0.75, "bound_on_the_energy_product_kJ_per_m3": 99, "spin_magnetisation_T": 0.7, "orbital_moments_μB": {"spins along c": {"Cr1": -0.008, "Cr2": -0.015, "Mn": 0.014, "Fe": -0.022}, "spins along a": {"Cr1": -0.009, "Cr2": -0.012, "Mn": 0.011, "Fe": -0.019}}}, "structure": {"cell": {"a": 2.952, "b": 4.105, "c": 4.08}, "sites": [["Cr", "1a", 0, 0, 0], ["Cr", "1f", 0.5, 0.5, 0], ["Mn", "1d", 0.5, 0, 0.5], ["Fe", "1g", 0, 0.5, 0.5]], "relaxed_in": "r²SCAN", "starting_structure": "a calculated one from the Alexandria database"}, "ground_state": {"method": "r²SCAN", "program": "dft", "energy_above_hull_meV_per_atom": 152, "magnetic_order": "ferrimagnetic"}, "notes_on_the_results": {"notes": ["In the calculated order, spins are opposed in all of the Cr1–Mn pairs at 2.52 Å and in all of the Cr1–Cr2 pairs at 2.53 Å. An element's sites are numbered as they come in the structure. The real crystal's pattern can be another.", "Spin–orbit coupling is added to the collinear state by second variation. In r²SCAN the spin moments within atomic spheres are Cr1 −2.53, Cr2 2.29, Mn 3.28, Fe 0.07 μB. The magnetic atoms are taken to be those of Cr1, Cr2 and Mn.", "The easiest direction is c. Spins along a cost 0.0229 meV per magnetic atom more, and along b, the hardest, 0.1216. The barrier between the first two is K = 0.223 MJ/m³, to within about 0.021 from the k-points and how they are summed.", "In meV per magnetic atom, the energy along a less that along c is made of +0.042 from spin–orbit coupling in second variation with smearing, −0.004 from removing the smearing and −0.015 from the dipolar fields between the atoms (without a sample's shape). Half the change in each element's spin–orbit energy is Cr +0.006, Mn +0.001, Fe +0.034. That splits what two elements cause together equally between them, and would add up to the first part if second order were exact.", "Orbital moments are means over a site's atoms, projected on orthogonalised (Löwdin) atomic orbitals, in second variation, and positive where parallel to the atom's spin.", "The dipolar part is summed over the spin density of the run without spin–orbit coupling. It leaves out each atom's field on itself, taking an atom to be all the points that lie nearest to it. With touching spheres as the atoms, it would be −0.0140 meV per magnetic atom, in place of −0.0148.", "In its projected form, r²SCAN sees the spin density only along the direction that is being tested, so a tilt of the spins away from that direction has no exchange field.", "The finest k-mesh has 8,424 points. The directions' energies are summed on it by tetrahedra, which have no smearing but converge more slowly with the k-mesh. The density, the spin and orbital moments and the elements' shares have a Gaussian smearing of 0.1 eV. The PAW data and the cutoff, of 561 eV, are the defaults of the DFT code."]}, "run_times": {"this_property": ["r²SCAN single point (4 atoms, 1,053 k-points, spin-polarised): 25 s on 4 vCPUs (Intel Xeon).", "NumPy and SciPy, dipolar sum over the spin density: 2 s on 4 vCPUs (Intel Xeon).", "r²SCAN single point with force-theorem magnetic anisotropy, continued from the converged state (4 atoms, 1,053 k-points, 8,424-point k-mesh for the non-self-consistent bands, spin-polarised): 2.5 min on 4 vCPUs (Intel Xeon).", "Together these used 12 vCPU-minutes."]}}